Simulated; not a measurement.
{"formula": "MnCrVO4", "space_group": "Imma", "property": "lattice thermal conductivity", "of": {"temperature_K": 300}, "method": {"name": "harmonic phonons by finite displacements in r²SCAN+U", "program": "Our DFT code for the forces and phonopy 4.13 for the interpolation, with our own scripts for the force constants and sums", "known_error": "In our tests of r²SCAN, 11 of 136 crystals with a measured structure had an imaginary mode, and in 7 crystals whose lowest mode was at 20i to 73i cm⁻¹, VASP's lay within 9 cm⁻¹ of it."}, "notes": ["Its magnetic state has less symmetry than its space group, as has any distortion that comes with it, which can split modes, and where it makes two kinds of one named point, the softer is listed.", "Wavevectors q are in the reciprocal axes of the conventional cell.", "The remaining notes are on the crystal's structure and ground state.", "In our tests on oxides, the gap in r²SCAN with a U missed measured ones by 0.5 eV on average, and was about as often too wide as too narrow.", "r²SCAN+U can choose the wrong magnetic order, or give one to a crystal that really has none."], "caution": "Some of these results are doubtful; see the notes after them.", "values": {"conductivity_W_per_m_K": null}, "structure": {"cell": {"a": 5.98, "b": 6.005, "c": 8.527}, "sites": [["Mn", "4e", 0, 0.25, 0.6256], ["Cr", "4a", 0, 0, 0], ["V", "4c", 0.25, 0.25, 0.25], ["O", "8h", 0, 0.0254, 0.235], ["O", "8i", 0.2211, 0.25, 0.0106]], "relaxed_in": "r²SCAN+U (U = 1.7 eV on Mn, 1 eV on Cr and 1 eV on V)", "starting_structure": "a guess, made by putting other elements into another crystal's structure, and relaxing or resizing it with learned potentials"}, "ground_state": {"method": "r²SCAN+U", "program": "our DFT code", "energy_above_hull_meV_per_atom": 5, "magnetic_order": "ferrimagnetic", "kind_of_order_is_decided_in_this_method": false}, "notes_on_the_results": {"notes": ["No conductivity was calculated, since the Boltzmann equation needs every phonon to be real.", "There are imaginary modes at 4 of the 6 wavevectors that were calculated. The lowest calculated mode is 706i cm⁻¹ at the zone-boundary point q = (0, 0, 1). It has 88% of its kinetic energy on O and 12% on Cr. O moves furthest. So the crystal, as calculated, would distort at 0 K. But the noise in the force constants is put at 0.27 eV/Å², far above the usual. With a Hubbard U that can mean that the slightest shifts rearrange the electrons, so that the forces aren't proportional to them. The size of that frequency then means little.", "With a Hubbard U, so large an imaginary mode, beside unusually noisy force constants, probably means that the electrons' calculated state is itself unstable, or nearly so, to an order of charges or orbitals that its cell or symmetry leaves out. It then doesn't show that the real crystal distorts. So none of its frequencies counts as a value.", "Its d or f orbitals are ordered, and how its modes split depends on which of their states the search found.", "The remaining notes are on the crystal's structure and ground state.", "The magnetic order is undecided, since the lowest states are too close to rank with confidence."]}, "run_times": {"this_property": ["Our DFT code, r²SCAN+U single point, 210 runs (spin-polarised): from 36 s (14 atoms, 192 k-points) to 3.7 min (28 atoms, 96 k-points) on 16 vCPUs, summing to 7.3 h.", "Our DFT code, PBEsol+U single point, 4 runs (14 atoms, spin-polarised): from 12 s (36 k-points, light settings) to 24 s (4×4×4 k-mesh) on 4 vCPUs (AMD EPYC), summing to 66 s.", "Our DFT code, PBEsol+U search for the lowest filling of the orbitals, 2 runs (14 atoms, 16 k-points, spin-polarised, light settings): 9 to 72 s each on 4 vCPUs (AMD EPYC).", "Our DFT code, PBEsol+U relaxation, 2 runs (14 atoms, spin-polarised): 17 s (4×4×4 k-mesh, 6 steps) and 23 s (240 k-points, 2 steps) on 16 vCPUs (AMD EPYC).", "Our DFT code, PBEsol+U single point with band energies, 2 runs (14 atoms, 240 k-points, spin-polarised): 20 s (bands at 29 k-points) and 28 s (bands at 134 k-points) on 16 vCPUs (AMD EPYC).", "Our DFT code, PBEsol+U DFPT permittivity and Born charges with their ground state (14 atoms, 144 k-points, 288-point k-mesh for the field's response in a reduced basis, spin-polarised): 4.2 min on 16 vCPUs (AMD EPYC).", "phonopy, phonon spectrum and thermal properties from given force constants (14 atoms): 30 s on 4 vCPUs (Intel Xeon).", "phonopy, phonon density of states from given force constants (14 atoms): 14 s on 4 vCPUs (Intel Xeon).", "Together these used 118 vCPU-hours."]}}